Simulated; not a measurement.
{"formula": "Sc4Ni3Ir", "space_group": "Pmmm", "property": "orbital make-up of the electronic states", "method": {"name": "r²SCAN, with Löwdin's projections of the states", "program": "our DFT code", "known_error": "In our tests on 61 crystals, our DFT code and VASP agreed within 0.05 eV on a centre and 1 point on a share nine times in ten, but another choice of orbitals often changes a share by 10 to 60% of itself, and typically moves a centre by 0.1 eV, or by 0.3 for an early metal's d and 0.7 for a metal's p."}, "notes": ["Our DFT code projects the states on free atoms' orbitals, made orthogonal by Löwdin's method, and our own script averages over energy, so counts and shares are approximate.", "A shell's centre is the mean energy of the middle 80% of its filled states, over all its element's atoms, and its marks are the means around their 10% and 90% points. Its count includes its share of the bonds, so a formally empty shell has one too.", "Energies are from the Fermi level, and states are counted down to −12 eV, or −17 for Sc 3d. A shell may have gaps between its marks, so its centre is a mean and needn't be a level. Weight in a distant band can pull a mark far out, and the centre too.", "Densities of states are of both spins, and are converged to about 5%, except beside narrow peaks and in dips. Those at the Fermi level are averaged over about 0.1 eV, so beside a steep edge they take in its tail.", "The rest of the states lies in shells that aren't named, such as most elements' outer s, or in no orbital, as between the atoms. Most metals' empty p shells aren't projected on, so their neighbours' counts and shares take in part of that weight.", "The d shell of Sc is wide enough to take in part of the neighbours' states, so its weight in the filled states and at the Fermi level can be too high.", "These states are calculated without spin–orbit coupling, which would split Ir 5d."], "values": {"filled_shells": {"Sc 3d": {"electrons_per_atom": 1.9, "centre_eV": -2.4, "lower_mark_eV": -4.2, "upper_mark_eV": -0.5}, "Ni 3d": {"electrons_per_atom": 8.9, "centre_eV": -2.05, "lower_mark_eV": -2.9, "upper_mark_eV": -1.2}, "Ir 5d": {"electrons_per_atom": 8.1, "centre_eV": -3.16, "lower_mark_eV": -4.3, "upper_mark_eV": -1.8}}, "states_at_the_fermi_level_per_eV_per_atom": 0.59, "mean_states_per_eV_per_atom_in_ranges_from_the_fermi_level": {"−1.5 to 0 eV": 0.59, "−0.3 to 0 eV": 0.58, "0 to 0.3 eV": 0.64, "0 to 1.5 eV": 0.83}, "shares_at_the_fermi_level_percent": {"Sc 3d": 38, "Ni 3d": 32, "Ir 5d": 4, "the rest": 26}, "states_at_the_fermi_level_per_eV_per_atom_of_its_element": {"Sc 3d": 0.44, "Ni 3d": 0.5, "Ir 5d": 0.2}}, "structure": {"cell": {"a": 3.137, "b": 4.505, "c": 8.996}, "sites": [["Sc", "1a", 0, 0, 0], ["Sc", "1c", 0, 0, 0.5], ["Sc", "2r", 0, 0.5, 0.2464], ["Ni", "1f", 0.5, 0.5, 0], ["Ni", "2s", 0.5, 0, 0.2507], ["Ir", "1h", 0.5, 0.5, 0.5]], "relaxed_in": "r²SCAN", "starting_structure": "a calculated one from the Alexandria database"}, "ground_state": {"method": "r²SCAN", "program": "our DFT code", "energy_above_hull_meV_per_atom": 9, "magnetic_order": "none"}, "notes_on_the_results": {"notes": ["Within 1.5 eV of the Fermi level the density of states, per eV and atom and averaged over about 0.1 eV, is highest (1.35) at the lower end of that range. Within 1.5 eV of the Fermi level it is lowest (0.38) at −0.80 eV."]}, "run_times": {"this_property": ["Our DFT code, r²SCAN single point with density of states (8 atoms, 352 k-points, 2,520-point k-mesh for the density of states): 28 s on 16 vCPUs (AMD EPYC)."]}}